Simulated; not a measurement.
{"formula": "NiRh2Pd", "space_group": "P4/mmm", "property": "magnetic moments under pressure", "method": {"name": "r²SCAN, from cells of slightly less and more volume with the shape and atoms relaxed, at 0 K", "program": "dft", "known_error": "In our tests of r²SCAN on three strongly magnetic metals, the net moment's fall with pressure was within 12% of the measured one in two of them, but three times too small in YFe₂, and in 29 crystals whose d ln m/d ln V was 1 or more, another meta-GGA found no magnetic order in half, and typically differed by a factor of two in the rest."}, "notes": ["The remaining notes are on the crystal's structure and ground state.", "r²SCAN can give a metal moments that are too large, or that the real one lacks, and can choose the wrong order."], "caution": "Some of these results are doubtful; see the notes after them.", "structure": {"cell": {"a": 2.666, "c": 7.589}, "sites": [["Ni", "1a", 0, 0, 0], ["Rh", "2h", 0.5, 0.5, 0.233], ["Pd", "1b", 0, 0, 0.5]], "relaxed_in": "r²SCAN", "starting_structure": "a calculated one from the Alexandria database"}, "values": {"log_moment_slope_with_log_volume": 1.89, "hydrostatic_bulk_modulus_GPa": 215}, "ground_state": {"method": "r²SCAN", "program": "dft", "energy_above_hull_meV_per_atom": 75, "magnetic_order": "ferromagnetic", "kind_of_order_is_decided_in_this_method": false}, "notes_on_the_results": {"notes": ["With 2% less and more volume (steps of 0.02 in ln V), and the shape and atoms relaxed, in the same magnetic order, the pressure changes by +4.52 and −4.07 GPa, which is a bulk modulus of 215 GPa. Each 1% of volume changes a by 0.30% and c by 0.41%.", "The integral of the spin density's size, which is 0.93 μB per atom, changes by −3.82% when squeezed and by +3.72% when stretched, so d ln m/d ln V is 1.89. The net moment changes by −0.120 and +0.118 μB per formula unit.", "Its elastic constants didn't settle whether the structure is mechanically stable, and these results are for it with its symmetry kept.", "The remaining notes are on the crystal's structure and ground state.", "The magnetic order is undecided, since the lowest states are too close to rank with confidence.", "The ground state leaves out spin–orbit coupling, which is strong on Rh, and can change or remove the moments, and with them the order and any gap."]}, "run_times": {"this_property": ["r²SCAN relaxation in a fixed cell, 7 runs (4 atoms, 3,888 k-points, spin-polarised): from 12 s (1 step) to 18 s (3 steps) on 16 vCPUs (Intel Xeon), summing to 1.8 min."]}}